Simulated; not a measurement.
{"material": "amorphous SiO₂/largely crystalline HfO₂ with an oxide layer of 75% Yb and 25% Ba", "family": "dipole layers between amorphous silica and largely crystalline hafnia", "design": {"dopant": "Ba", "codopant": "Yb", "share": 75}, "added_cations_1e14_per_cm2": {"Ba": 1.81, "Yb": 5.44}, "method": "Learned potentials made this structure. NEP89 quenched the two films, and PET-MAD relaxed them, and then, with every mass set to 25 u, melted the middle of the stack at 5000 K, held it at 3200 K for 4.5 ps, cooled it to 1400 K in 9 ps and then to 100 K, and relaxed it. r²SCAN in VASP at 420 eV (PAW, Γ point, dipole correction) then relaxed it for up to 12 steps, towards 0.12 eV/Å. Atoms tagged 0 stayed where the potentials put them, and those tagged 2 moved as one body. A threshold shift is the vacuum step of a blank, which is the same stack with a layer of HfO₂, less this stack's. The learned potential is poor for open 4f shells, so it melted Lu in place of Yb, and only the DFT relaxation tells the two apart. There Yb is trivalent, with its 4f electrons held in the core, so their levels are left out of the gap. Our DFT code has no PAW file of Eu, Gd or Yb with 4f in the core, so VASP calculated these cells. The undoped ones are our DFT code's.", "check_against_measurements": "This method missed its check: for six elements, differences between mean shifts were 0.32 V off, where 0.25 was allowed and predicting no change gives 0.44. That supports a large change's direction, and not its size. The other quantities are unchecked. No measured shift was compared for Ba. No measured shift was compared for Yb.", "limits": "There is no silicon channel, gate metal or fixed charge, and the layer was put at the interface by hand. The potentials have no explicit long-range electrostatics. PET-MAD's energies favour large dipoles more than r²SCAN's do, so it probably exaggerates differences between layers. The slab's free faces can set its gap. The melt's height is fixed by an assumed volume for each oxide, which the added thickness mostly repeats.", "note": "This is one small glass. Its step scatters from glass to glass by 0.6 to 1.2 V, depending on the layer, so only the mean of many is a prediction. A state's shares are of its weight inside VASP's PAW spheres, and another division would give other shares.", "zero_of_the_shifts": "The blank only adds HfO₂ to HfO₂, which should shift nothing, yet its vacuum step lies 0.26 ± 0.05 V from that of the stack with no layer, for an unknown cause. So the zero of these shifts is unsure by about that much, and those from the blank were mostly more negative than the measured ones.", "threshold_shift_of_all_cells_V": {"mean": -0.688, "standard_error": 0.084, "cells": 128, "mean_from_the_stack_with_no_layer": -0.423}, "r2SCAN": {"vacuum_step_hafnia_less_silica_eV": -1.19, "slab_gap_eV": 4.011, "highest_filled_state_shares": {"Si": 0.02, "O": 0.96, "Hf": 0.0, "Yb": 0.01, "Ba": 0.01}, "lowest_empty_state_shares": {"Si": 0.0, "O": 0.14, "Hf": 0.86, "Yb": 0.0, "Ba": 0.0}, "threshold_shift_V": -0.832, "largest_force_left_eV_per_angstrom": 0.075, "dopants": {"Ba": {"effective_coordination_number": 5.62, "oxygen_bond_angstrom": 2.793, "share_of_its_oxygens_on_Si": 0.77, "share_of_its_oxygens_on_Hf": 0.38}, "Yb": {"effective_coordination_number": 5.14, "oxygen_bond_angstrom": 2.206, "share_of_its_oxygens_on_Si": 0.42, "share_of_its_oxygens_on_Hf": 0.62}}, "Si_O_Si_bridges": 40, "oxygens_on_one_Si": 16, "O_O_bonds": 0}, "structure_from_the_learned_potentials": {"cell_angstrom": [10.5, 10.5, 29.0], "elements": "Si O Si O Si O Si Si O O O Si O Si O O O Si O O O O Si O Si O O O O Si O O O O O O Si Si Si Si Si O O O O O Si O O O O O O O O O Si O O O Si Si O O O Si O Si O O Si Si O O Hf Hf O O Hf O Hf O O O O Hf Hf O Hf O Hf O O Hf O O O O O Hf O Hf O O O O Hf O O O O Hf O O Hf O O Hf Hf O O Hf O Hf Hf O Hf O O O Hf O O O Hf O O O O O O Hf Hf O Yb O Ba O Yb O Yb O Ba Yb Yb O Yb O O O O O O", "tags": "0101000011111101111111011001100100101110100001111000001000010100110100101212211221211221122211122111212111112212111122111222121212212212221212221111111111111111111", "positions_angstrom": [[3.743, 9.258, 7.184], [5.961, 2.592, 10.68], [0.996, 9.025, 6.342], [2.302, 5.02, 11.832], [5.669, 6.847, 7.35], [3.729, 0.395, 7.397], [1.188, 6.043, 6.023], [9.689, 3.949, 5.791], [7.215, 9.926, 11.89], [8.848, 8.262, 14.979], [6.811, 5.769, 13.978], [8.698, 1.198, 9.229], [1.522, 8.266, 10.642], [0.66, 4.909, 11.486], [6.398, 7.084, 8.775], [6.654, 5.033, 16.982], [4.769, 4.404, 12.901], [4.905, 0.761, 15.049], [0.312, 4.634, 9.868], [8.836, 10.234, 9.877], [7.319, 3.551, 12.509], [0.012, 3.956, 12.568], [3.985, 4.706, 6.144], [8.466, 1.285, 16.329], [3.19, 4.765, 13.257], [5.349, 4.508, 5.218], [6.988, 3.467, 7.052], [8.553, 2.485, 10.276], [4.195, 10.352, 11.309], [10.188, 5.199, 8.457], [9.614, 4.097, 7.419], [1.928, 0.795, 12.329], [8.946, 6.193, 8.741], [3.477, 3.138, 6.382], [0.057, 6.432, 11.664], [4.702, 2.614, 8.464], [6.284, 4.306, 13.6], [8.348, 9.219, 11.064], [4.524, 3.16, 9.969], [4.295, 1.884, 7.08], [7.372, 3.458, 10.897], [2.595, 9.152, 6.034], [4.532, 5.652, 7.394], [8.241, 4.316, 5.086], [0.747, 9.041, 7.953], [4.434, 4.713, 10.064], [0.452, 7.956, 11.924], [9.738, 8.98, 11.837], [7.864, 7.694, 10.653], [8.18, 1.117, 6.048], [0.695, 7.567, 5.676], [9.844, 1.242, 8.057], [0.072, 10.287, 5.854], [0.232, 5.026, 5.205], [1.98, 0.156, 9.76], [2.716, 5.594, 5.619], [6.854, 4.629, 5.9], [5.634, 1.477, 6.267], [7.288, 1.22, 8.458], [3.352, 2.274, 10.686], [9.772, 1.103, 6.406], [2.874, 0.743, 11.012], [5.046, 8.304, 6.847], [3.22, 8.6, 8.577], [7.336, 4.998, 10.319], [7.66, 6.456, 9.645], [6.85, 6.189, 6.41], [1.776, 9.141, 9.248], [0.929, 5.877, 7.634], [10.278, 2.436, 5.607], [10.431, 7.786, 14.871], [7.044, 1.832, 6.962], [3.906, 10.141, 18.266], [2.991, 3.147, 21.901], [8.228, 9.978, 19.703], [1.742, 6.639, 23.488], [5.845, 4.894, 23.912], [8.796, 4.135, 15.565], [2.431, 10.356, 19.683], [0.596, 4.89, 23.914], [1.743, 3.141, 23.488], [4.104, 1.436, 20.24], [8.24, 3.141, 21.902], [8.964, 1.349, 20.151], [6.32, 3.266, 14.829], [9.654, 8.389, 22.384], [6.992, 3.142, 23.488], [6.95, 5.072, 19.761], [2.771, 3.253, 19.859], [0.598, 8.39, 23.908], [4.405, 8.393, 22.383], [5.519, 10.143, 22.098], [1.56, 1.725, 19.625], [5.394, 4.849, 18.508], [4.194, 4.941, 20.274], [0.598, 1.392, 23.911], [8.239, 6.644, 21.901], [9.279, 6.68, 18.004], [1.062, 10.301, 18.116], [5.056, 1.404, 18.418], [3.038, 4.895, 23.86], [0.272, 8.432, 18.157], [0.268, 6.638, 22.098], [1.63, 8.482, 19.823], [0.967, 3.586, 16.836], [4.158, 8.326, 20.271], [5.384, 8.632, 18.613], [9.501, 8.364, 20.214], [0.27, 3.142, 22.097], [2.989, 10.141, 21.9], [1.684, 4.902, 19.751], [9.655, 4.89, 22.385], [6.98, 8.131, 19.69], [6.146, 8.512, 16.779], [2.325, 1.489, 14.104], [8.963, 9.571, 17.9], [8.289, 1.395, 23.859], [1.741, 10.14, 23.485], [2.81, 6.732, 19.699], [1.588, 6.786, 18.004], [6.42, 0.011, 18.978], [9.655, 1.392, 22.384], [5.847, 1.392, 23.913], [6.991, 6.642, 23.487], [8.2, 3.253, 19.771], [3.04, 8.392, 23.858], [8.305, 6.618, 19.781], [3.039, 1.393, 23.853], [6.592, 2.794, 18.545], [8.286, 4.893, 23.856], [4.405, 4.893, 22.384], [0.648, 1.671, 15.084], [8.29, 8.392, 23.86], [8.239, 10.143, 21.902], [7.45, 3.01, 16.444], [5.519, 3.142, 22.099], [2.99, 6.642, 21.901], [5.848, 8.394, 23.91], [3.401, 0.136, 15.307], [0.266, 10.141, 22.098], [9.463, 4.886, 20.232], [4.407, 1.392, 22.382], [6.993, 10.142, 23.489], [5.518, 6.644, 22.096], [8.031, 6.146, 15.632], [2.442, 3.543, 14.046], [3.319, 7.878, 15.734], [10.303, 6.173, 15.045], [0.246, 4.992, 18.159], [0.705, 8.478, 16.111], [5.775, 0.817, 12.268], [9.194, 3.257, 18.1], [4.288, 6.864, 11.021], [0.056, 1.633, 17.186], [7.668, 9.789, 15.953], [0.861, 8.133, 13.51], [0.255, 3.987, 14.73], [4.457, 1.698, 13.774], [4.419, 6.684, 18.262], [6.097, 10.371, 14.411], [3.204, 6.169, 14.001], [4.038, 3.264, 18.234], [5.513, 1.37, 16.44]]}, "structure_after_r2SCAN": {"cell_angstrom": [10.5, 10.5, 29.0], "elements": "Si O Si O Si O Si Si O O O Si O Si O O O Si O O O O Si O Si O O O O Si O O O O O O Si Si Si Si Si O O O O O Si O O O O O O O O O Si O O O Si Si O O O Si O Si O O Si Si O O Hf Hf O O Hf O Hf O O O O Hf Hf O Hf O Hf O O Hf O O O O O Hf O Hf O O O O Hf O O O O Hf O O Hf O O Hf Hf O O Hf O Hf Hf O Hf O O O Hf O O O Hf O O O O O O Hf Hf O Yb O Ba O Yb O Yb O Ba Yb Yb O Yb O O O O O O", "tags": "0101000011111101111111011001100100101110100001111000001000010100110100101212211221211221122211122111212111112212111122111222121212212212221212221111111111111111111", "positions_angstrom": [[3.743, 9.258, 7.184], [5.965, 2.634, 10.632], [0.996, 9.025, 6.342], [2.274, 5.06, 11.709], [5.669, 6.847, 7.35], [3.729, 0.395, 7.397], [1.188, 6.043, 6.023], [9.689, 3.949, 5.791], [7.145, 9.96, 11.777], [8.762, 8.379, 14.79], [6.743, 5.916, 13.753], [8.701, 1.185, 9.226], [1.507, 8.327, 10.626], [0.639, 4.957, 11.433], [6.398, 7.084, 8.775], [6.542, 5.283, 16.765], [4.735, 4.475, 12.73], [4.817, 0.895, 14.878], [0.297, 4.624, 9.847], [8.837, 10.203, 9.827], [7.302, 3.6, 12.469], [-0.016, 4.02, 12.522], [3.985, 4.706, 6.144], [8.364, 1.497, 16.124], [3.178, 4.873, 13.117], [5.349, 4.508, 5.218], [6.988, 3.467, 7.052], [8.555, 2.46, 10.282], [4.107, 10.344, 11.27], [10.188, 5.199, 8.457], [9.614, 4.097, 7.419], [1.844, 0.894, 12.26], [8.946, 6.193, 8.741], [3.477, 3.138, 6.382], [0.032, 6.48, 11.599], [4.702, 2.614, 8.464], [6.228, 4.426, 13.456], [8.315, 9.225, 11.028], [4.525, 3.219, 9.944], [4.295, 1.884, 7.08], [7.385, 3.468, 10.865], [2.595, 9.152, 6.034], [4.532, 5.652, 7.394], [8.241, 4.316, 5.086], [0.747, 9.041, 7.953], [4.443, 4.772, 9.995], [0.428, 8.004, 11.875], [9.693, 9.009, 11.827], [7.854, 7.691, 10.65], [8.18, 1.117, 6.048], [0.695, 7.567, 5.676], [9.844, 1.242, 8.057], [0.072, 10.287, 5.854], [0.232, 5.026, 5.205], [1.958, 0.207, 9.701], [2.716, 5.594, 5.619], [6.854, 4.629, 5.9], [5.634, 1.477, 6.267], [7.288, 1.22, 8.458], [3.374, 2.305, 10.67], [9.772, 1.103, 6.406], [2.824, 0.792, 10.971], [5.046, 8.304, 6.847], [3.22, 8.6, 8.577], [7.346, 4.991, 10.276], [7.659, 6.459, 9.638], [6.85, 6.189, 6.41], [1.778, 9.175, 9.233], [0.929, 5.877, 7.634], [10.278, 2.436, 5.607], [10.353, 7.927, 14.772], [7.044, 1.832, 6.962], [3.745, 10.42, 18.033], [2.776, 3.432, 21.612], [8.045, 10.257, 19.451], [1.527, 6.924, 23.199], [5.63, 5.178, 23.622], [8.694, 4.309, 15.352], [2.278, 10.606, 19.432], [0.381, 5.174, 23.625], [1.528, 3.426, 23.199], [3.896, 1.722, 19.98], [8.025, 3.425, 21.613], [8.793, 1.632, 19.884], [6.178, 3.458, 14.733], [9.439, 8.674, 22.094], [6.777, 3.426, 23.199], [6.77, 5.35, 19.496], [2.592, 3.527, 19.556], [0.383, 8.674, 23.619], [4.19, 8.678, 22.094], [5.304, 10.428, 21.809], [1.394, 1.999, 19.283], [5.234, 5.117, 18.234], [4.017, 5.212, 19.991], [0.383, 1.676, 23.622], [8.024, 6.929, 21.612], [9.097, 6.957, 17.77], [0.904, 10.518, 17.92], [4.896, 1.672, 18.19], [2.824, 5.179, 23.571], [0.109, 8.678, 17.992], [0.053, 6.922, 21.809], [1.472, 8.731, 19.604], [0.886, 3.809, 16.757], [3.978, 8.61, 20.002], [5.221, 8.926, 18.368], [9.321, 8.635, 19.954], [0.055, 3.426, 21.808], [2.774, 10.425, 21.611], [1.512, 5.17, 19.524], [9.44, 5.174, 22.096], [6.811, 8.421, 19.434], [6.022, 8.789, 16.575], [2.253, 1.656, 13.999], [8.815, 9.831, 17.679], [8.074, 1.68, 23.57], [1.526, 10.424, 23.196], [2.658, 6.988, 19.444], [1.428, 7.039, 17.796], [6.243, 0.294, 18.779], [9.44, 1.677, 22.095], [5.632, 1.676, 23.624], [6.776, 6.927, 23.198], [8.019, 3.545, 19.518], [2.825, 8.676, 23.569], [8.097, 6.898, 19.518], [2.824, 1.678, 23.564], [6.434, 3.048, 18.323], [8.071, 5.177, 23.567], [4.19, 5.177, 22.095], [0.608, 1.875, 15.009], [8.075, 8.677, 23.571], [8.024, 10.428, 21.613], [7.366, 3.197, 16.28], [5.304, 3.427, 21.81], [2.775, 6.927, 21.612], [5.633, 8.679, 23.622], [3.315, 0.26, 15.133], [0.051, 10.425, 21.809], [9.273, 5.176, 19.962], [4.192, 1.676, 22.093], [6.778, 10.426, 23.2], [5.304, 6.928, 21.808], [7.942, 6.302, 15.424], [2.417, 3.714, 13.984], [3.157, 8.03, 15.539], [10.28, 6.318, 15.02], [0.072, 5.273, 17.946], [0.572, 8.721, 15.97], [5.71, 0.865, 12.136], [9.02, 3.526, 17.862], [4.269, 6.964, 10.987], [-0.054, 1.868, 17.093], [7.614, 9.975, 15.76], [0.855, 8.191, 13.449], [0.198, 4.131, 14.654], [4.368, 1.824, 13.6], [4.275, 6.956, 18.01], [6.032, 10.531, 14.244], [3.255, 6.343, 13.733], [3.907, 3.529, 17.972], [5.396, 1.534, 16.258]]}, "run_times": ["melt and quench of 2 cells with the learned potential PET-MAD, 64 runs (163 atoms): 3,443 to 9,035 s each on 4 vCPUs (AMD EPYC, Intel Xeon).", "r²SCAN relaxation in VASP, 128 runs (163 atoms): 1,469 to 5,126 s each on 16 vCPUs (AMD EPYC, Intel Xeon).", "HSE06 single point in VASP, 4 runs (163 atoms): 1,320 to 2,649 s each on 16 vCPUs (AMD EPYC, Intel Xeon)."]}